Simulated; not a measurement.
{"formula": "SrPd2AsH", "space_group": "Cmcm", "property": "plasma frequency and Fermi velocity", "method": {"name": "r²SCAN", "program": "The DFT code and BoltzTraP2 26.3.1", "known_error": "In our tests on 28 metals, its plasma frequencies missed the measured ones by 13% in the median and were mostly too high, most of all in the magnets Fe and FeSn, at 1.7 and 2.6 times the measured."}, "notes": ["BoltzTraP2 interpolated the bands from 228 irreducible k-points. The sums over the Fermi surface are at 300 K, without spin–orbit coupling. The plasma frequency is Drude's, unscreened. All electrons are taken to have one mean free path λ, which isn't calculated. Correlations that make electrons heavier are left out."], "values": {"plasma_frequency_eV": 3.56, "rms_fermi_velocity_1e5_m_per_s": 5.46, "resistivity_times_mean_free_path_1e-16_ohm_m2": 22.2, "lowest_plasma_frequency_eV": 2.69, "highest_plasma_frequency_eV": 4.03, "resistivity_times_mean_free_path_along_best_axis_1e-16_ohm_m2": 18.3, "resistivity_times_mean_free_path_along_worst_axis_1e-16_ohm_m2": 36.3}, "structure": {"cell": {"a": 4.108, "b": 11.109, "c": 7.303}, "sites": [["Sr", "4c", 0, 0.4488, 0.25], ["Pd", "8f", 0, 0.1631, 0.0538], ["As", "4c", 0, 0.7287, 0.25], ["H", "4a", 0, 0, 0]], "relaxed_in": "r²SCAN", "starting_structure": "a calculated one from the Alexandria database"}, "ground_state": {"method": "r²SCAN", "program": "dft", "energy_above_hull_meV_per_atom": 0, "magnetic_order": "none"}, "notes_on_the_results": {"notes": ["The plasma frequency is 4.03 eV along a, 3.80 along c and 2.69 along b, with a root mean square of 3.56. On their own k-mesh, these sums have 0.27 states per eV and atom at the Fermi level.", "The resistivity times λ is 18.3 × 10⁻¹⁶ Ω m² along a, 18.8 along c and 36.3 along b, with a harmonic mean of 22.2."]}, "run_times": {"this_property": ["r²SCAN single point with band energies, 3 runs (10 atoms, 300 k-points): from 15 s (bands at 102 k-points) to 22 s (bands at 320 k-points) on 16 vCPUs (Intel Xeon), summing to 57 s.", "BoltzTraP2, band interpolation and Boltzmann transport, 2 runs (10 atoms, 5 bands): 3 s (102 irreducible k-points) and 3 s (228 irreducible k-points) on 4 vCPUs (AMD EPYC).", "Together these used 16 vCPU-minutes."]}}